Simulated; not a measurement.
{"formula": "CsPaGeO5", "space_group": "C2/c", "property": "relaxed structure and formation energy", "method": {"name": "r²SCAN", "program": "dft", "known_error": "On compounds of Pa to Cm in our tests, with or without rVV10, it missed over 50 measured formation enthalpies by 0.07 to 0.08 eV per atom and 147 volumes by 2.2% on average. Its competing phases and elements may have used any of our builds. Put on one zero, their energies agreed within 0.13 meV per atom in nine of ten, but about one magnetic run in fifty ended in another state."}, "notes": ["A learned potential took the relaxation's first steps, and DFT finished it. No distortion of lower symmetry was looked for, except any that an order of spins or orbitals brings, so the crystal may be unstable against one.", "The values with spin–orbit coupling rest on a further run, with no atom moved. All the others leave it out. With Pa to Cm we haven't tested the coupling's effect on the formation energy against measurement, and it can differ much between functionals and between programs.", "The hull is built from a list of measured and predicted phases of these elements, in the same method. Most of those were relaxed by a learned potential and then loosely by DFT, which in a few left the potential's cell as it was.", "In our tests the cohesive energies of Th to Cm missed by up to 1 eV per atom.", "A label such as O1 counts that element's sites, in the structure's order.", "The formation energy is relative to bcc Cs, tetragonal Pa, diamond Ge and O₂ molecules.", "Our list of phases has no other structure of this formula, so none was compared.", "Few compounds of Pa have been made, so a missing competing phase is likelier than usual.", "Protactinium has no stable isotope, so this crystal is radioactive.", "Where empty 5f levels set the gap, that in r²SCAN can be far narrower than a hybrid functional's, and we haven't tested it against measurement.", "With spin–orbit coupling a gap in r²SCAN is usually too narrow, so it needn't be nearer the real one than the gap without."], "values": {"formation_energy_eV_per_atom": -2.725, "energy_above_hull_meV_per_atom": 37, "cohesive_energy_eV_per_atom": 5.87, "band_gap_eV": 3.43, "gap_is_direct": false, "least_direct_gap_eV": 3.45, "density_g_per_cm3": 6.08, "volume_Å3_per_atom": 17.64, "magnetic_order": "none", "formation_energy_with_spin_orbit_eV_per_atom": -2.739, "band_gap_with_spin_orbit_eV": 3.15, "least_direct_gap_with_spin_orbit_eV": 3.15, "dimensions_of_bonding": 3, "is_polar": false, "nearest_neighbours_Å": {"Ge–O": 1.77, "Pa–O": 2.11, "Cs–O": 2.86}, "neighbours": {"Cs": "7 O at 2.86 to 3.10 Å [2 more O at 3.86 Å]", "Pa": "6 O (2 at 2.11, 2 at 2.21 and 2 at 2.25 Å) [PaO₆ octahedron, angles 80 to 100°]", "Ge": "4 O at 1.77 Å [GeO₄ tetrahedron, angles 106 to 113°]", "O1": "2 Pa at 2.11 Å (151° apart) and 1 Cs at 2.86 Å", "O2": "1 Ge at 1.77 Å, 1 Pa at 2.21 Å and 2 Cs at 2.98 and 3.10 Å", "O3": "1 Ge at 1.77 Å, 1 Pa at 2.25 Å and 1 Cs at 2.93 Å"}, "shortest_distances_of_other_pairs_Å": {"Cs–Ge": 3.62, "Pa–Ge": 3.71, "Cs–Pa": 3.82}, "lowest_mixture_of_other_formulas": [{"formula": "Cs2Ge4O9", "space_group": "P6_3/m", "share_of_atoms": 0.469, "formation_energy_eV_per_atom": -1.894, "structure_is_by_analogy": true}, {"formula": "CsPaO3", "space_group": "Fd-3m", "share_of_atoms": 0.312, "formation_energy_eV_per_atom": -3.303, "structure_is_from": "our own calculations"}, {"formula": "Pa2O5", "space_group": "R-3m", "share_of_atoms": 0.219, "formation_energy_eV_per_atom": -3.848, "structure_is_from": "our own calculations"}], "energy_above_that_mixture_meV_per_atom": 37}, "structure": {"cell": {"a": 7.624, "b": 10.109, "c": 8.166, "beta": 116.22}, "sites": [["Cs", "4e", 0, 0.3353, 0.25], ["Pa", "4a", 0, 0, 0], ["Ge", "4e", 0, 0.693, 0.25], ["O", "4e", 0, 0.0528, 0.25], ["O", "8f", 0.0714, 0.2017, 0.6161], ["O", "8f", 0.1989, 0.4113, 0.883]], "relaxed_in": "r²SCAN", "before_relaxation": {"source": "a calculated one from the Alexandria database", "space_group": "C2/c", "cell": {"a": 7.699, "b": 10.166, "c": 8.246, "beta": 116.28}, "sites": [["Cs", "4e", 0, 0.3338, 0.25], ["Pa", "4a", 0, 0, 0], ["Ge", "4e", 0, 0.6917, 0.25], ["O", "4e", 0, 0.0505, 0.25], ["O", "8f", 0.0698, 0.202, 0.6146], ["O", "8f", 0.2001, 0.4139, 0.8813]]}}, "notes_on_the_results": {"notes": ["Through its 6 O, Pa shares corners with 2 Pa (Pa–O–Pa 151°) and 4 Ge. Through its 4 O, Ge shares corners with 4 Pa. That count leaves out Cs.", "No moments survive from a start with parallel spins.", "The band gap is indirect, from the zone-boundary point k = (0, 1, 0) to the zone-boundary point k = (0.5, 0.5, 0). The least direct gap lies at the zone-boundary point k = (0, 1, 0). Here k is in the reciprocal axes of the conventional cell."]}, "run_times": {"relaxation_and_ground_state": ["The learned potential PET-MAD, first guess at the structure, which DFT may not use (16 atoms): 14 s on 4 vCPUs (AMD EPYC).", "r²SCAN single point, 2 runs (16 atoms): 19 s (24 k-points) and 28 s (36 k-points, spin-polarised) on 4 vCPUs (Intel Xeon).", "r²SCAN single point (16 atoms, 150 k-points): 15 s on 16 vCPUs (Intel Xeon).", "r²SCAN relaxation (16 atoms, 36 k-points, 6 steps): 9 s on 16 vCPUs (Intel Xeon).", "r²SCAN single point with band energies, 2 runs (16 atoms, 36 k-points): 13 s (bands at 39 k-points) and 17 s (bands at 89 k-points) on 16 vCPUs (Intel Xeon).", "r²SCAN+SOC single point with band energies, 2 runs (16 atoms, 24 k-points): 13 s (bands at 11 k-points) and 34 s (with a search for the band edges over many further k-points) on 16 vCPUs (Intel Xeon).", "Together these used 31 vCPU-minutes."]}}